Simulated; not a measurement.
{"formula": "NaInOSe", "space_group": "Pmc2_1", "property": "Bader charges", "method": {"name": "r²SCAN, with Bader's analysis of the density", "program": "our DFT code", "known_error": "In our tests on over 100 crystals, our DFT code's and VASP's mean charges of an element differed by 0.01 e in the median, and by about 0.3 e at most, in perchlorates, where our DFT code's match a calculation with all the electrons."}, "notes": ["A Bader charge is not an oxidation state: in a salt it's usually smaller, and in an alloy it also counts how the atoms share the space.", "Our own script averages the atoms' charges, and gives any maximum of the density on a bond between two like atoms of a non-metal or metalloid to those atoms.", "The remaining notes are on the crystal's structure and ground state.", "The gap of an oxide of Zn, Cd, In or tetravalent Sn in r²SCAN is often half the real one."], "structure": {"cell": {"a": 4.07, "b": 7.506, "c": 6.041}, "sites": [["Na", "2a", 0, 0.2199, 0], ["In", "2b", 0.5, 0.3778, 0.4069], ["O", "2b", 0.5, 0.3796, 0.0634], ["Se", "2a", 0, 0.1868, 0.5183]], "relaxed_in": "r²SCAN", "starting_structure": "a calculated one from the Open Quantum Materials Database"}, "values": {"mean_charges_e": {"Na": 0.87, "In": 1.49, "O": -1.33, "Se": -1.03}, "mean_basin_volumes_Å3": {"Na": 10.0, "In": 18.2, "O": 20.0, "Se": 42.6}}, "ground_state": {"method": "r²SCAN", "program": "our DFT code", "energy_above_hull_meV_per_atom": 74, "magnetic_order": "none"}, "repeats": [{"of": "Bader's analysis", "report": ["The program critic2 divided VASP's r²SCAN density of our DFT code's structure among the atoms by Bader's method.", "Bader charges, in e, as each element's mean: Na +0.87, In +1.48, O −1.32 and Se −1.02."]}], "run_times": {"this_property": ["Our DFT code, r²SCAN single point with Bader charges (8 atoms, 200 k-points): 12 s on 4 vCPUs (AMD EPYC)."]}}